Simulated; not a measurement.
{"material": "Yb₃Ge₅ on GaN(0001)", "family": "contacts to nitride semiconductors", "design": {"semiconductor": "GaN", "face": "(0001)", "contact": "Yb3Ge5"}, "name": "Yb₃Ge₅ on GaN(0001)", "semiconductor": "GaN", "semiconductor_face": "(0001)", "contact": "Yb3Ge5", "contact_structure": "AlB₂ type with ordered vacancies", "contact_space_group": "P-62m", "spin": "none, so any magnetic order is left out", "terminating_element": null, "segregated_element": null, "method": "Periodic cells of alternating semiconductor and contact, each with two interfaces and its own orientation of the contact, which takes the strain. The learned potential PET-MAD chose each cell's endings and arrangement. Our DFT code then relaxed all but the semiconductor's middle in r²SCAN (PAW, 480 eV). A barrier joins r²SCAN's Fermi level to the bulk's HSE06 band edges through the electrostatic potential in that middle, with spin–orbit coupling in the valence edge. It is the named face's, and the interface energy is the mean of that face's and the opposite one's. The interface energy is against the bulk semiconductor and the strained contact, whose strain energy is r²SCAN's, at the chemical potentials given, which are in the middle of any range that is left free, and against the pure element for any added atoms. What any stress in that crystal adds to their difference is taken out. The comparison with measurements doesn't test that strain energy. The interface energy with no reservoir has each cell at the potentials that favour it least, of those that the two crystals allow. A relaxation has settled once its forces are under 0.12 eV/Å and the next step promises under 0.03 eV, or once they are under 0.35 eV/Å and two steps have gained under 0.03 eV.", "check_against_measurements": {"summary": "This method failed its comparison with measurements on such contacts. Against published electron barriers of 13 contacts on GaN and AlN, it was 1.16 eV off (root mean square), though studies of n-type and p-type layers differ by more than that among themselves. Within one study, the difference between two contacts was 1.00 eV off, which is worse than the 0.42 eV of predicting none. AlGaN₂, BN, most compounds and interface energies are unchecked. That comparison came before the search was made to favour stoichiometric faces, and a rerun of most of its cases was still worse than predicting none. The calculated gaps of GaN and AlN are 3.15 and 5.61 eV, against a measured 3.43 (Liu et al., MRS Proceedings) and 6.02 (Physical Review B 82, 075208, 2010). So these values are this method's, and aren't known to be a real contact's.", "properties": {}}, "notes": ["with one cell, the barrier is that of the arrangement found, and another search could give a different one", "on this polar face the barrier is rough, as the potential's slope in the semiconductor's middle is followed in a straight line to the face", "every interface is clean and at 0 K; the search lets the outer 3 to 4 Å of each crystal mix, which for a reactive metal can take up most or all of the contact, as that may be only 11 Å thick", "the search is short and can miss the lowest arrangement, and the barriers have no image lowering or band bending", "the k-mesh is shifted to leave out the zone's centre, so states at a band's very edge aren't sampled; a negative barrier means that the Fermi level lies in the band, and its size is rough", "VASP supplied the band edges' small steps from the k-mesh to the true extrema, and the spin–orbit shift", "in choosing the cells, any more or less N than a stoichiometric face has was priced at whichever end of the semiconductor's range of chemical potentials favours it least", "the search could add or remove outer atoms, so the element that meets the contact needn't be the one that usually ends this face"], "electron_barrier_eV": 1.92, "hole_barrier_eV": 1.23, "hse06_band_gap_eV": 3.15, "interface_energy_J_per_m2": 1.64, "interface_energy_with_no_reservoir_J_per_m2": 2.1, "values_are": "means over the cells", "cells_without_a_result": 0, "barrier_standard_error_eV": 0.27, "barrier_standard_error_is": "from the 0.27 eV by which such a contact's cells usually scatter", "chemical_potentials_against_the_elements_eV": {"Ga": -0.65, "N": -0.65, "Yb": -0.88, "Ge": -0.53}, "cells": [{"contact_face": "(10-10)", "contact_strains_percent": [6.3, 0.8], "area_angstrom2": 61.6, "formula": "Ga63Ge20N63Yb16", "electron_barrier_eV": 1.92, "hole_barrier_eV": 1.23, "interface_energy_J_per_m2": 1.64, "rough_electron_barrier_at_the_opposite_face_eV": 0.88, "depth_of_the_deepest_atom_whose_bonding_differs_from_the_bulks_angstrom": 5.2, "k_mesh": [4, 4, 1], "largest_force_eV_per_angstrom": 0.059, "relaxation_settled": true, "thickest_mixed_layer_angstrom": 0.0, "contact_atoms": 36, "contact_atoms_over_3.6_angstrom_from_the_semiconductors": 28, "structure_from_the_learned_potential": {"lattice_angstrom": [[-1.594, 8.284, 0.0], [-6.377, -5.523, 0.0], [-3.508, 1.869, 38.866]], "species": ["Yb", "Yb", "Ge", "Ge", "Ge", "Ge", "Ge", "Yb", "Yb", "Yb", "Yb", "N", "N", "N", "N", "N", "N", "N", "Ga", "Ga", "Ga", "Ga", "Ga", "Ga", "Ga", "N", "N", "N", "N", "N", "N", "N", "Ga", "Ga", "Ga", "Ga", "Ga", "Ga", "Ga", "N", "N", "N", "N", "N", "N", "N", "Ga", "Ga", "Ga", "Ga", "Ga", "Ga", "Ga", "N", "N", "N", "N", "N", "N", "N", "Ga", "Ga", "Ga", "Ga", "Ga", "Ga", "Ga", "N", "N", "N", "N", "N", "N", "N", "Ga", "Ga", "Ga", "Ga", "Ga", "Ga", "Ga", "N", "N", "N", "N", "N", "N", "N", "Ga", "Ga", "Ga", "Ga", "Ga", "Ga", "Ga", "N", "N", "N", "N", "N", "N", "N", "Ga", "Ga", "Ga", "Ga", "Ga", "Ga", "Ga", "Ga", "Ga", "N", "N", "Ga", "N", "N", "N", "N", "N", "Ga", "Ga", "Ga", "Ga", "Ga", "Ga", "N", "Ga", "Ga", "N", "N", "N", "Ga", "N", "N", "N", "Ga", "Ga", "Yb", "Yb", "Ge", "Ge", "Ge", "Ge", "Ge", "Yb", "Yb", "Yb", "Yb", "Ge", "Ge", "Ge", "Ge", "Yb", "Yb", "Ge", "Ge", "Ge", "Ge", "Ge", "Ge", "Yb", "Yb"], "cartesian_positions_angstrom": [[-2.011, -0.712, -15.78], [-5.141, -3.688, -15.502], [-4.954, -0.65, -15.036], [-6.643, 1.484, -15.164], [-1.875, 2.257, -15.032], [-3.529, 4.244, -14.828], [-2.072, 6.142, -13.758], [-4.832, 1.486, -12.676], [-6.774, -1.555, -12.628], [-1.237, 0.678, -12.444], [-3.152, -2.245, -12.456], [-3.165, 0.001, -10.96], [-1.546, 2.738, -10.826], [-4.791, 2.744, -10.67], [-4.801, -2.73, -10.783], [-6.349, 0.021, -10.807], [-3.262, 5.507, -10.633], [-6.384, -5.509, -10.587], [-6.409, 1.837, -10.048], [-3.152, 1.873, -10.09], [-4.773, -0.881, -10.089], [-1.644, 4.632, -10.08], [-6.322, -3.655, -10.006], [-4.817, 4.532, -9.992], [-1.575, -0.96, -9.993], [-3.169, 1.836, -8.127], [-4.766, -0.906, -8.129], [-6.38, 1.827, -8.082], [-1.592, 4.6, -8.117], [-6.364, -3.66, -8.067], [-1.607, -0.918, -8.06], [-4.8, 4.59, -8.054], [-7.965, 2.767, -7.465], [-6.375, -0.006, -7.474], [-4.782, 2.739, -7.468], [-3.191, 5.514, -7.463], [-3.189, 0.011, -7.455], [-1.592, 2.768, -7.465], [-4.776, -2.74, -7.447], [-4.78, -2.753, -5.498], [-6.376, -0.006, -5.514], [-3.191, 0.004, -5.505], [-4.779, 2.755, -5.509], [0.002, 0.002, -5.506], [-1.596, 2.762, -5.51], [-3.185, 5.52, -5.507], [-6.376, -3.68, -4.873], [-1.592, 4.602, -4.871], [-4.782, -0.916, -4.866], [-6.376, 1.838, -4.876], [-1.592, -0.92, -4.874], [-3.187, 1.843, -4.868], [-4.78, 4.599, -4.874], [-6.377, -3.682, -2.917], [-1.594, 4.602, -2.917], [-4.783, -0.92, -2.917], [-6.377, 1.841, -2.917], [-1.594, -0.92, -2.917], [-3.188, 1.841, -2.917], [-4.783, 4.602, -2.917], [-4.783, -2.761, -2.277], [-6.377, 0.0, -2.277], [-3.188, 0.0, -2.277], [-4.783, 2.761, -2.277], [0.0, 0.0, -2.277], [-1.594, 2.761, -2.277], [-3.188, 5.522, -2.277], [-4.783, -2.761, -0.32], [-6.377, 0.0, -0.32], [-3.188, 0.0, -0.32], [-4.783, 2.761, -0.32], [0.0, 0.0, -0.32], [-1.594, 2.761, -0.32], [-3.188, 5.522, -0.32], [-6.377, -3.682, 0.32], [-1.594, 4.602, 0.32], [-4.783, -0.92, 0.32], [-6.377, 1.841, 0.32], [-1.594, -0.92, 0.32], [-3.188, 1.841, 0.32], [-4.783, 4.602, 0.32], [-6.377, -3.682, 2.277], [-1.594, 4.602, 2.277], [-4.783, -0.92, 2.277], [-6.377, 1.841, 2.277], [-1.594, -0.92, 2.277], [-3.188, 1.841, 2.277], [-4.783, 4.602, 2.277], [-4.783, -2.761, 2.917], [-6.377, 0.0, 2.917], [-3.188, 0.0, 2.917], [-4.783, 2.761, 2.917], [0.0, 0.0, 2.917], [-1.594, 2.761, 2.917], [-3.188, 5.522, 2.917], [-4.726, -2.741, 4.802], [-6.418, -0.076, 4.952], [-3.16, 0.053, 4.809], [-4.834, 2.728, 4.944], [0.064, 0.046, 4.82], [-1.647, 2.747, 4.948], [-3.228, 5.541, 4.97], [-6.337, -3.607, 5.491], [-1.68, 4.564, 5.635], [-4.71, -0.93, 5.512], [-6.441, 1.765, 5.558], [-1.562, -0.823, 5.484], [-3.251, 1.821, 5.586], [-4.836, 4.571, 5.573], [-5.406, -2.986, 7.742], [-0.626, -0.217, 7.726], [-2.011, 4.407, 7.694], [-6.791, 1.625, 7.587], [-3.772, -0.414, 7.746], [-6.834, -4.003, 8.612], [-2.128, -1.106, 8.589], [-3.582, 1.617, 7.642], [-5.259, -1.261, 8.678], [-5.178, 4.418, 7.631], [-6.871, -0.164, 8.446], [-3.642, 5.267, 8.424], [-2.093, 2.576, 8.433], [-5.233, 2.543, 8.228], [-6.881, -3.928, 10.518], [-2.123, -1.008, 10.489], [-7.026, -0.198, 10.413], [-5.397, 4.319, 10.841], [-5.32, -1.209, 10.624], [-2.218, 2.605, 10.558], [-3.794, 5.266, 10.589], [-5.376, 2.467, 10.393], [-3.753, 1.559, 10.923], [-6.987, -5.672, 11.282], [-3.756, -0.263, 11.304], [-5.35, -3.04, 11.392], [-6.972, 1.537, 11.212], [-2.159, 4.44, 11.277], [-3.066, -1.765, 13.256], [-6.158, -4.585, 13.376], [-7.556, 0.214, 13.348], [-2.301, 0.583, 15.118], [-5.399, -2.242, 15.207], [-5.284, 4.08, 15.161], [-2.247, 6.919, 15.318], [-2.179, 3.721, 15.373], [-5.412, 0.943, 15.36], [-6.144, -4.568, 17.348], [-3.022, -1.856, 17.358], [-6.189, -1.348, 17.41], [-2.967, 1.38, 17.39], [-7.867, 0.574, 17.585], [-4.624, 3.287, 17.495], [-2.187, 3.698, 19.439], [-5.384, 0.929, 19.422], [-5.24, -2.444, 19.509], [-2.009, 0.255, 19.435], [-7.94, 0.588, 21.361], [-4.736, 3.487, 21.282], [-6.214, -1.368, 21.554], [-3.025, 1.439, 21.396], [-3.054, -1.747, 21.769], [-6.227, -4.54, 21.67]]}, "structure_relaxed_in_r2scan": {"lattice_angstrom": [[-1.594, 8.284, 0.0], [-6.377, -5.523, 0.0], [-3.601, 1.874, 38.158]], "species": ["Yb", "Yb", "Ge", "Ge", "Ge", "Ge", "Ge", "Yb", "Yb", "Yb", "Yb", "N", "N", "N", "N", "N", "N", "N", "Ga", "Ga", "Ga", "Ga", "Ga", "Ga", "Ga", "N", "N", "N", "N", "N", "N", "N", "Ga", "Ga", "Ga", "Ga", "Ga", "Ga", "Ga", "N", "N", "N", "N", "N", "N", "N", "Ga", "Ga", "Ga", "Ga", "Ga", "Ga", "Ga", "N", "N", "N", "N", "N", "N", "N", "Ga", "Ga", "Ga", "Ga", "Ga", "Ga", "Ga", "N", "N", "N", "N", "N", "N", "N", "Ga", "Ga", "Ga", "Ga", "Ga", "Ga", "Ga", "N", "N", "N", "N", "N", "N", "N", "Ga", "Ga", "Ga", "Ga", "Ga", "Ga", "Ga", "N", "N", "N", "N", "N", "N", "N", "Ga", "Ga", "Ga", "Ga", "Ga", "Ga", "Ga", "Ga", "Ga", "N", "N", "Ga", "N", "N", "N", "N", "N", "Ga", "Ga", "Ga", "Ga", "Ga", "Ga", "N", "Ga", "Ga", "N", "N", "N", "Ga", "N", "N", "N", "Ga", "Ga", "Yb", "Yb", "Ge", "Ge", "Ge", "Ge", "Ge", "Yb", "Yb", "Yb", "Yb", "Ge", "Ge", "Ge", "Ge", "Yb", "Yb", "Ge", "Ge", "Ge", "Ge", "Ge", "Ge", "Yb", "Yb"], "cartesian_positions_angstrom": [[-1.985, -0.661, -15.624], [-5.157, -3.639, -15.397], [-4.873, -0.718, -14.76], [-6.652, 1.559, -14.916], [-1.829, 2.294, -14.851], [-3.569, 4.307, -14.666], [-2.132, 6.268, -13.576], [-4.864, 1.364, -12.543], [-6.939, -1.472, -12.653], [-1.333, 0.732, -12.322], [-3.156, -2.202, -12.353], [-3.158, 0.003, -10.943], [-1.532, 2.753, -10.835], [-4.794, 2.707, -10.704], [-4.749, -2.743, -10.761], [-6.353, -0.004, -10.835], [-3.274, 5.5, -10.628], [-6.402, -5.497, -10.638], [-6.433, 1.83, -10.065], [-3.149, 1.88, -10.085], [-4.781, -0.901, -10.089], [-1.646, 4.63, -10.078], [-6.302, -3.641, -10.027], [-4.809, 4.501, -9.991], [-1.573, -0.968, -9.989], [-3.169, 1.834, -8.133], [-4.767, -0.909, -8.131], [-6.386, 1.824, -8.103], [-1.591, 4.598, -8.125], [-6.364, -3.664, -8.084], [-1.605, -0.919, -8.064], [-4.798, 4.577, -8.057], [-7.965, 2.767, -7.46], [-6.376, -0.008, -7.47], [-4.786, 2.731, -7.461], [-3.193, 5.508, -7.46], [-3.19, 0.008, -7.452], [-1.587, 2.763, -7.463], [-4.775, -2.748, -7.447], [-4.78, -2.755, -5.503], [-6.376, -0.007, -5.518], [-3.19, 0.002, -5.508], [-4.78, 2.75, -5.511], [0.003, 0.001, -5.51], [-1.596, 2.76, -5.514], [-3.185, 5.518, -5.511], [-6.376, -3.681, -4.866], [-1.593, 4.6, -4.866], [-4.783, -0.918, -4.861], [-6.377, 1.835, -4.868], [-1.592, -0.922, -4.869], [-3.186, 1.84, -4.862], [-4.781, 4.596, -4.869], [-6.377, -3.682, -2.917], [-1.594, 4.602, -2.917], [-4.783, -0.92, -2.917], [-6.377, 1.841, -2.917], [-1.594, -0.92, -2.917], [-3.188, 1.841, -2.917], [-4.783, 4.602, -2.917], [-4.783, -2.761, -2.277], [-6.377, 0.0, -2.277], [-3.188, 0.0, -2.277], [-4.783, 2.761, -2.277], [0.0, 0.0, -2.277], [-1.594, 2.761, -2.277], [-3.188, 5.522, -2.277], [-4.783, -2.761, -0.32], [-6.377, 0.0, -0.32], [-3.188, 0.0, -0.32], [-4.783, 2.761, -0.32], [0.0, 0.0, -0.32], [-1.594, 2.761, -0.32], [-3.188, 5.522, -0.32], [-6.377, -3.682, 0.32], [-1.594, 4.602, 0.32], [-4.783, -0.92, 0.32], [-6.377, 1.841, 0.32], [-1.594, -0.92, 0.32], [-3.188, 1.841, 0.32], [-4.783, 4.602, 0.32], [-6.377, -3.682, 2.277], [-1.594, 4.602, 2.277], [-4.783, -0.92, 2.277], [-6.377, 1.841, 2.277], [-1.594, -0.92, 2.277], [-3.188, 1.841, 2.277], [-4.783, 4.602, 2.277], [-4.783, -2.761, 2.917], [-6.377, 0.0, 2.917], [-3.188, 0.0, 2.917], [-4.783, 2.761, 2.917], [0.0, 0.0, 2.917], [-1.594, 2.761, 2.917], [-3.188, 5.522, 2.917], [-4.708, -2.737, 4.795], [-6.397, -0.078, 4.94], [-3.137, 0.055, 4.792], [-4.823, 2.722, 4.945], [0.078, 0.048, 4.813], [-1.638, 2.743, 4.927], [-3.212, 5.529, 4.955], [-6.317, -3.605, 5.521], [-1.664, 4.551, 5.622], [-4.67, -0.929, 5.528], [-6.444, 1.758, 5.56], [-1.549, -0.821, 5.513], [-3.237, 1.805, 5.588], [-4.828, 4.568, 5.572], [-5.42, -3.054, 7.753], [-0.633, -0.273, 7.75], [-1.993, 4.37, 7.714], [-6.771, 1.586, 7.602], [-3.745, -0.474, 7.761], [-6.82, -4.074, 8.68], [-2.104, -1.157, 8.686], [-3.556, 1.59, 7.668], [-5.247, -1.33, 8.7], [-5.156, 4.382, 7.659], [-6.841, -0.203, 8.452], [-3.621, 5.235, 8.433], [-2.062, 2.533, 8.454], [-5.209, 2.507, 8.218], [-6.884, -4.0, 10.565], [-2.103, -1.076, 10.58], [-7.024, -0.229, 10.432], [-5.386, 4.27, 10.915], [-5.322, -1.264, 10.621], [-2.207, 2.553, 10.603], [-3.793, 5.228, 10.752], [-5.377, 2.425, 10.446], [-3.753, 1.518, 10.952], [-6.966, -5.731, 11.424], [-3.762, -0.311, 11.342], [-5.355, -3.09, 11.442], [-6.941, 1.478, 11.272], [-2.135, 4.388, 11.31], [-3.281, -1.676, 13.247], [-6.214, -4.554, 13.341], [-7.429, 0.063, 13.47], [-2.395, 0.674, 14.956], [-5.64, -2.058, 14.998], [-5.392, 4.126, 15.085], [-2.338, 6.943, 15.219], [-2.34, 3.789, 15.436], [-5.531, 1.07, 15.468], [-6.279, -4.458, 17.043], [-3.179, -1.742, 17.039], [-6.292, -1.29, 17.3], [-3.029, 1.399, 17.267], [-8.097, 0.752, 17.589], [-4.789, 3.446, 17.459], [-2.225, 3.692, 19.157], [-5.421, 0.933, 19.132], [-5.069, -2.686, 19.215], [-1.866, 0.055, 19.145], [-8.041, 0.668, 20.902], [-4.921, 3.634, 20.794], [-6.231, -1.363, 21.104], [-3.092, 1.452, 20.96], [-3.123, -1.669, 21.393], [-6.328, -4.51, 21.358]]}}], "notes_on_the_results": {"notes": ["the search could add or remove atoms at the chemical potentials given, as if from a reservoir, and the interface energy includes what that gained; had the two crystals been their only source, with pure elements left over, the same cells would give 2.10 J/m², or less if those elements reacted in turn", "the learned potential has this contact's own cell up to 6% from r²SCAN's, so its choice of cells is less sure"]}, "run_times": ["structure search with the learned potential PET-MAD (162 atoms): 624 s on 16 vCPUs (AMD EPYC).", "r²SCAN relaxation in our DFT code (162 atoms): 1,618 s on 16 vCPUs (AMD EPYC).", "r²SCAN single point in our DFT code (162 atoms): 3,360 s on 16 vCPUs (AMD EPYC).", "r²SCAN relaxation of the bulk contact, strained and unstrained, in our DFT code (8 atoms): 705 s on 4 vCPUs (Intel Xeon)."]}